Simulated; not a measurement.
{"formula": "C10H7BF2N2O2", "space_group": "P-1", "property": "spin–orbit splittings at the band edges", "method": {"name": "r²SCAN with spin–orbit coupling", "program": "dft", "known_error": "In our tests on 11 semiconductors with no atom heavier than tellurium, r²SCAN's split-off energies were typically 5% under the measured ones (in Carrier and Wei, arXiv:cond-mat/0403409), while its gaps are usually too narrow, and its spin splittings have had only one test against measurement (Sakano et al., arXiv:1205.3005)."}, "notes": ["The bands, and so the gap, were made self-consistent with spin–orbit coupling, with no atom moved.", "The crystal has an inversion, which with time reversal keeps every level twofold, so no band's spins are split.", "Coordinates of k are in the reciprocal axes of the conventional cell.", "The remaining notes are on the crystal's structure and ground state.", "In a crystal of molecules, the gap in r²SCAN+rVV10 was typically 35 to 45% narrower than by G₀W₀ in our tests."], "values": {"r²SCAN_gap_without_the_coupling_eV": 2.52, "r²SCAN_gap_with_the_coupling_eV": 2.52, "valence_top_at": "near k = (0.03, 0.01, 0.1)", "conduction_bottom_at": "zone-boundary point k = (0.5, 0, 0.5)", "valence_spin_splitting_meV": 0, "valence_spin_splitting_coefficient_α_eV_Å": 0, "conduction_spin_splitting_meV": 0, "conduction_spin_splitting_coefficient_α_eV_Å": 0}, "structure": {"cell": {"a": 7.041, "b": 8.497, "c": 9.127, "alpha": 87.51, "beta": 68.23, "gamma": 67.53}, "sites": [["C", "2i", 0.128, 0.3864, 0.1715], ["C", "2i", 0.1438, 0.2745, 0.2843], ["C", "2i", 0.2011, 0.5195, 0.1671], ["C", "2i", 0.2241, 0.9467, 0.7048], ["C", "2i", 0.2281, 0.2955, 0.3954], ["C", "2i", 0.2702, 0.856, 0.9213], ["C", "2i", 0.2738, 0.743, 0.043], ["C", "2i", 0.2782, 0.0621, 0.7623], ["C", "2i", 0.2919, 0.4297, 0.3903], ["C", "2i", 0.3085, 1.0034, 0.9024], ["H", "2i", 0.0605, 0.3755, 0.0851], ["H", "2i", 0.0919, 0.1695, 0.2872], ["H", "2i", 0.1885, 0.9354, 0.6014], ["H", "2i", 0.2416, 0.209, 0.4847], ["H", "2i", 0.2955, 0.1755, 0.7124], ["H", "2i", 0.3556, 0.4549, 0.474], ["H", "2i", 0.3504, 0.0636, 0.9805], ["B", "2i", 0.3363, 0.6981, 0.2882], ["O", "2i", 0.2173, 0.8209, 0.8005], ["O", "2i", 0.3624, 0.7727, 0.1379], ["N", "2i", 0.1953, 0.6251, 0.0513], ["N", "2i", 0.278, 0.5392, 0.2792], ["F", "2i", 0.1602, 0.8188, 0.4113], ["F", "2i", 0.4699, 0.3528, 0.6842]], "relaxed_in": "r²SCAN+rVV10", "starting_structure": "a measured one from the Crystallography Open Database"}, "ground_state": {"method": "r²SCAN+rVV10", "program": "dft", "energy_above_hull_meV_per_atom": 260, "magnetic_order": "none"}, "notes_on_the_results": {"notes": ["Without the coupling, neither edge is a threefold level that lies clear of the other bands, so no split-off energy is given.", "The remaining notes are on the crystal's structure and ground state.", "Its volume ends 5% smaller than in the measured structure from which it began. The calculation leaves out thermal and zero-point expansion."]}, "run_times": {"this_property": ["r²SCAN single point, 2 runs (48 atoms): 7 s (24 k-points) and 23 s (96 k-points) on 16 vCPUs (Intel Xeon).", "r²SCAN single point with band energies, 3 runs (48 atoms, 24 k-points): from 12 s (bands at 15 k-points) to 30 s (bands at 91 k-points) on 16 vCPUs (Intel Xeon), summing to 68 s.", "r²SCAN+SOC single point with band energies (48 atoms, 24 k-points, with a search for the band edges over many further k-points): 24 s on 16 vCPUs (Intel Xeon).", "Together these used 33 vCPU-minutes."]}}